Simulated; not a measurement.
{"series": "On surfaces of AlF₃, a metal atom takes 1 hfac in exchange for the surface's halide", "what_changes": "the face or the site", "about": "These values are gathered from the members' own records, and the series may have further members that aren't given here. A pair of members is compared in the methods that have both. The methods disagree on it if two put it in opposite orders, each by more than any stated margin, and it's otherwise too close to tell if one is within that margin. Signs are counted likewise. A percentage is null where the mean size is within the margin. Agreement between methods doesn't show that they're right.", "quantities": [{"quantity": "the energy to take up the last ligand from its acid, in eV", "methods_and_checks": ["A model of a step in thermal atomic layer etching. Materials and reagents are varied systematically, so this pair needn't be a known or workable etch. Each value is the energy of its equation's right side less the left, so a large positive one is a very unfavourable step. What isn't in square brackets is a gas. Each gas is the one written molecule, though some would condense or form dimers, as those of Al and Ga do strongly. Plane-wave PAW DFT, with no zero-point terms. Learned potentials proposed the structures, r²SCAN+rVV10 converged them, and any other method is a single point on those. RPBE has no dispersion term, so can put a state that dispersion binds, as it does a large adsorbed molecule, far too high. This sort missed our check against the temperatures at which chlorosilanes and TiCl₄ begin to etch fluoride powders, which tests only an order. Over 17 cases, the energy of an atom's whole removal from one flat face in r²SCAN+rVV10 put 28 of 38 like pairs (74%) in the measured order, where the mark was 75% and chance gives 50%. Those cases rest on seven slabs, and no other ligand or sort of surface was tested. With two or more ligands on the atom, one search alone can miss a far lower form. "], "members": [{"member": "amorphous AlF₃", "note": "[surface] + Hhfac → [Al with 1 hfac] + HF. hfac is hexafluoroacetylacetonate. Its own record lists a doubt.", "r²SCAN+rVV10": -0.4, "HSE06-D3(BJ)": -0.31, "rev-vdW-DF2": -0.27, "RPBE": 0.28, "ωB97M-V": -0.45}, {"member": "α-AlF₃(01-12) at its fivefold site", "note": "[surface] + Hhfac → [Al with 1 hfac] + HF. hfac is hexafluoroacetylacetonate.", "r²SCAN+rVV10": -1.25, "HSE06-D3(BJ)": -0.93, "rev-vdW-DF2": -0.86, "RPBE": 0.42, "ωB97M-V": -1.21}, {"member": "α-AlF₃(01-12) at its sixfold site", "note": "[surface] + Hhfac → [Al with 1 hfac] + HF. hfac is hexafluoroacetylacetonate.", "r²SCAN+rVV10": -1.24, "HSE06-D3(BJ)": -0.94, "rev-vdW-DF2": -0.86, "ωB97M-V": -1.2}, {"member": "α-AlF₃(01-12) with one added AlF₃ unit", "note": "[surface] + Hhfac → [Al with 1 hfac] + HF. hfac is hexafluoroacetylacetonate. By a learned potential, the surface with 1 hfac on its Al atom and 1 F fewer is metastable by about 0.3 eV.", "r²SCAN+rVV10": -0.66, "HSE06-D3(BJ)": -0.37, "rev-vdW-DF2": -0.42, "RPBE": 0.69, "ωB97M-V": -0.64}, {"member": "α-AlF₃(11-20)", "note": "[surface] + Hhfac → [Al with 1 hfac] + HF. hfac is hexafluoroacetylacetonate.", "r²SCAN+rVV10": -1.33, "HSE06-D3(BJ)": -1.12, "rev-vdW-DF2": -1.0, "RPBE": -0.04, "ωB97M-V": -1.32}]}, {"quantity": "the energy for the atom to leave with its ligands, in eV", "methods_and_checks": ["A model of a step in thermal atomic layer etching. Materials and reagents are varied systematically, so this pair needn't be a known or workable etch. Each value is the energy of its equation's right side less the left, so a large positive one is a very unfavourable step. What isn't in square brackets is a gas. Each gas is the one written molecule, though some would condense or form dimers, as those of Al and Ga do strongly. Plane-wave PAW DFT, with no zero-point terms. Learned potentials proposed the structures, r²SCAN+rVV10 converged them, and any other method is a single point on those. RPBE has no dispersion term, so can put a state that dispersion binds, as it does a large adsorbed molecule, far too high. This sort missed our check against the temperatures at which chlorosilanes and TiCl₄ begin to etch fluoride powders, which tests only an order. Over 17 cases, the energy of an atom's whole removal from one flat face in r²SCAN+rVV10 put 28 of 38 like pairs (74%) in the measured order, where the mark was 75% and chance gives 50%. Those cases rest on seven slabs, and no other ligand or sort of surface was tested. With two or more ligands on the atom, one search alone can miss a far lower form. "], "members": [{"member": "amorphous AlF₃", "note": "[Al with 1 hfac] → [vacancy] + AlF₂(hfac). Its own record lists a doubt.", "r²SCAN+rVV10": 3.84, "HSE06-D3(BJ)": 3.31, "rev-vdW-DF2": 3.15, "RPBE": 1.5, "ωB97M-V": 3.72}, {"member": "α-AlF₃(01-12) at its fivefold site", "note": "[Al with 1 hfac] → [vacancy] + AlF₂(hfac). In r²SCAN+rVV10 the vacancy can heal by 0.7 eV.", "r²SCAN+rVV10": 6.0, "HSE06-D3(BJ)": 5.23, "rev-vdW-DF2": 4.82, "RPBE": 2.17, "ωB97M-V": 5.74}, {"member": "α-AlF₃(01-12) at its sixfold site", "note": "[Al with 1 hfac] → [vacancy] + AlF₂(hfac). In r²SCAN+rVV10 the vacancy can heal by 0.8 eV.", "r²SCAN+rVV10": 6.05, "HSE06-D3(BJ)": 5.31, "rev-vdW-DF2": 4.87, "RPBE": 2.29, "ωB97M-V": 5.79}, {"member": "α-AlF₃(01-12) with one added AlF₃ unit", "note": "[Al with 1 hfac] → [vacancy] + AlF₂(hfac). By a learned potential, the surface with 1 hfac on its Al atom and 1 F fewer is metastable by about 0.3 eV.", "r²SCAN+rVV10": 3.22, "HSE06-D3(BJ)": 2.63, "rev-vdW-DF2": 2.46, "RPBE": 0.47, "ωB97M-V": 3.03}, {"member": "α-AlF₃(11-20)", "note": "[Al with 1 hfac] → [vacancy] + AlF₂(hfac). In r²SCAN+rVV10 the vacancy can heal by 0.9 eV.", "r²SCAN+rVV10": 4.66, "HSE06-D3(BJ)": 4.1, "rev-vdW-DF2": 3.72, "RPBE": 1.62, "ωB97M-V": 4.44}], "agreement": {"margin": 0.03, "all methods but RPBE": {"on_each_member's_sign": {"agree": 5, "disagree": 0}, "on_each_pair's_order": {"agree": 10, "disagree": 0}}, "all methods": {"on_each_member's_sign": {"agree": 5, "disagree": 0}, "on_each_pair's_order": {"agree": 10, "disagree": 0}}, "HSE06-D3(BJ) against r²SCAN+rVV10": {"on_each_member's_sign": {"agree": 5, "disagree": 0}, "on_each_pair's_order": {"agree": 10, "disagree": 0}, "mean_difference": -0.638, "mean_absolute_difference_as_percent_of_the_mean_size": 13.4, "mean_absolute_difference_in_changes_between_members_as_percent_of_their_mean_size": 8.4}, "rev-vdW-DF2 against r²SCAN+rVV10": {"on_each_member's_sign": {"agree": 5, "disagree": 0}, "on_each_pair's_order": {"agree": 10, "disagree": 0}, "mean_difference": -0.95, "mean_absolute_difference_as_percent_of_the_mean_size": 20.0, "mean_absolute_difference_in_changes_between_members_as_percent_of_their_mean_size": 17.9}, "ωB97M-V against r²SCAN+rVV10": {"on_each_member's_sign": {"agree": 5, "disagree": 0}, "on_each_pair's_order": {"agree": 10, "disagree": 0}, "mean_difference": -0.21, "mean_absolute_difference_as_percent_of_the_mean_size": 4.4, "mean_absolute_difference_in_changes_between_members_as_percent_of_their_mean_size": 4.5}, "RPBE against r²SCAN+rVV10": {"on_each_member's_sign": {"agree": 5, "disagree": 0}, "on_each_pair's_order": {"agree": 10, "disagree": 0}, "mean_difference": -3.14, "mean_absolute_difference_as_percent_of_the_mean_size": 66.1, "mean_absolute_difference_in_changes_between_members_as_percent_of_their_mean_size": 51.0}}}, {"quantity": "the energy of the whole removal from this site, in eV", "methods_and_checks": ["A model of a step in thermal atomic layer etching. Materials and reagents are varied systematically, so this pair needn't be a known or workable etch. Each value is the energy of its equation's right side less the left, so a large positive one is a very unfavourable step. What isn't in square brackets is a gas. Each gas is the one written molecule, though some would condense or form dimers, as those of Al and Ga do strongly. Plane-wave PAW DFT, with no zero-point terms. Learned potentials proposed the structures, r²SCAN+rVV10 converged them, and any other method is a single point on those. RPBE has no dispersion term, so can put a state that dispersion binds, as it does a large adsorbed molecule, far too high. This sort missed our check against the temperatures at which chlorosilanes and TiCl₄ begin to etch fluoride powders, which tests only an order. Over 17 cases, the energy of an atom's whole removal from one flat face in r²SCAN+rVV10 put 28 of 38 like pairs (74%) in the measured order, where the mark was 75% and chance gives 50%. Those cases rest on seven slabs, and no other ligand or sort of surface was tested. With two or more ligands on the atom, one search alone can miss a far lower form. "], "members": [{"member": "amorphous AlF₃", "note": "[surface] + Hhfac → [vacancy] + AlF₂(hfac) + HF. Its own record lists a doubt.", "r²SCAN+rVV10": 3.44, "HSE06-D3(BJ)": 3.0, "rev-vdW-DF2": 2.88, "RPBE": 1.78, "ωB97M-V": 3.27}, {"member": "α-AlF₃(01-12) at its fivefold site", "note": "[surface] + Hhfac → [vacancy] + AlF₂(hfac) + HF. In r²SCAN+rVV10 the vacancy can heal by 0.7 eV.", "r²SCAN+rVV10": 4.75, "HSE06-D3(BJ)": 4.3, "rev-vdW-DF2": 3.95, "RPBE": 2.58, "ωB97M-V": 4.53}, {"member": "α-AlF₃(01-12) at its sixfold site", "note": "[surface] + Hhfac → [vacancy] + AlF₂(hfac) + HF. In r²SCAN+rVV10 the vacancy can heal by 0.8 eV.", "r²SCAN+rVV10": 4.81, "HSE06-D3(BJ)": 4.37, "rev-vdW-DF2": 4.01, "RPBE": 2.67, "ωB97M-V": 4.59}, {"member": "α-AlF₃(01-12) with one added AlF₃ unit", "note": "[surface] + Hhfac → [vacancy] + AlF₂(hfac) + HF.", "r²SCAN+rVV10": 2.56, "HSE06-D3(BJ)": 2.26, "rev-vdW-DF2": 2.05, "RPBE": 1.16, "ωB97M-V": 2.39}, {"member": "α-AlF₃(11-20)", "note": "[surface] + Hhfac → [vacancy] + AlF₂(hfac) + HF. In r²SCAN+rVV10 the vacancy can heal by 0.9 eV.", "r²SCAN+rVV10": 3.33, "HSE06-D3(BJ)": 2.97, "rev-vdW-DF2": 2.72, "RPBE": 1.58, "ωB97M-V": 3.12}], "agreement": {"margin": 0.03, "all methods but RPBE": {"on_each_member's_sign": {"agree": 5, "disagree": 0}, "on_each_pair's_order": {"agree": 9, "disagree": 0, "too_close_to_tell": 1}}, "all methods": {"on_each_member's_sign": {"agree": 5, "disagree": 0}, "on_each_pair's_order": {"agree": 9, "disagree": 0, "too_close_to_tell": 1}}, "HSE06-D3(BJ) against r²SCAN+rVV10": {"on_each_member's_sign": {"agree": 5, "disagree": 0}, "on_each_pair's_order": {"agree": 9, "disagree": 0, "too_close_to_tell": 1}, "mean_difference": -0.398, "mean_absolute_difference_as_percent_of_the_mean_size": 10.5, "mean_absolute_difference_in_changes_between_members_as_percent_of_their_mean_size": 6.4}, "rev-vdW-DF2 against r²SCAN+rVV10": {"on_each_member's_sign": {"agree": 5, "disagree": 0}, "on_each_pair's_order": {"agree": 10, "disagree": 0}, "mean_difference": -0.656, "mean_absolute_difference_as_percent_of_the_mean_size": 17.4, "mean_absolute_difference_in_changes_between_members_as_percent_of_their_mean_size": 13.9}, "ωB97M-V against r²SCAN+rVV10": {"on_each_member's_sign": {"agree": 5, "disagree": 0}, "on_each_pair's_order": {"agree": 10, "disagree": 0}, "mean_difference": -0.198, "mean_absolute_difference_as_percent_of_the_mean_size": 5.2, "mean_absolute_difference_in_changes_between_members_as_percent_of_their_mean_size": 2.5}, "RPBE against r²SCAN+rVV10": {"on_each_member's_sign": {"agree": 5, "disagree": 0}, "on_each_pair's_order": {"agree": 10, "disagree": 0}, "mean_difference": -1.82, "mean_absolute_difference_as_percent_of_the_mean_size": 48.3, "mean_absolute_difference_in_changes_between_members_as_percent_of_their_mean_size": 34.1}}}]}